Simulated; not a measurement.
{"formula": "CrCo2Ni", "space_group": "R-3m", "property": "plasma frequency and Fermi velocity", "method": {"name": "r²SCAN", "program": "The DFT code and BoltzTraP2 26.3.1", "known_error": "In our tests on 28 metals, its plasma frequencies missed the measured ones by 13% in the median and were mostly too high, most of all in the magnets Fe and FeSn, at 1.7 and 2.6 times the measured."}, "notes": ["BoltzTraP2 interpolated the bands from 512 irreducible k-points. The sums over the Fermi surface are at 300 K, without spin–orbit coupling. The plasma frequency is Drude's, unscreened. All electrons are taken to have one mean free path λ, which isn't calculated. Correlations that make electrons heavier are left out.", "These are the figures of the magnetic order that is given, and can change much with that order.", "The remaining notes are on the crystal's structure and ground state.", "r²SCAN puts the magnetic metals Cr, Fe and Co too low in energy beside many of their compounds, so one that has been made can seem unstable, most of all where that element is among its competing phases.", "r²SCAN can give a metal moments that are too large, or that the real one lacks, and can choose the wrong order."], "values": {"plasma_frequency_eV": 3.19, "rms_fermi_velocity_1e5_m_per_s": 2.26, "resistivity_times_mean_free_path_1e-16_ohm_m2": 12.8, "lowest_plasma_frequency_eV": 3.12, "highest_plasma_frequency_eV": 3.32, "resistivity_times_mean_free_path_along_best_axis_1e-16_ohm_m2": 12.1, "resistivity_times_mean_free_path_along_worst_axis_1e-16_ohm_m2": 13.1, "spin_polarisation_of_current_percent": -15}, "structure": {"cell": {"a": 5.016, "c": 18.314}, "sites": [["Cr", "3a", 0, 0, 0], ["Cr", "6c", 0, 0, 0.2213], ["Co", "18h", 0.1612, 0.8388, 0.5541], ["Ni", "9e", 0.5, 0, 0]], "relaxed_in": "r²SCAN", "starting_structure": "a guess, made by putting other elements into another crystal's structure, and relaxing or resizing it with learned potentials"}, "ground_state": {"method": "r²SCAN", "program": "dft", "energy_above_hull_meV_per_atom": 131, "magnetic_order": "ferrimagnetic"}, "notes_on_the_results": {"notes": ["The plasma frequency is 3.12 eV in the ab plane and 3.32 along c, with a root mean square of 3.19.", "The resistivity times λ is 13.1 × 10⁻¹⁶ Ω m² in the ab plane and 12.1 along c, with a harmonic mean of 12.8.", "The mean plasma frequency is 2.08 eV for the majority spin and 2.41 eV for the minority spin, which add in squares. In these sums the two spins have 0.12 and 0.73 states per eV and atom, with root-mean-square velocities of 3.94 and 1.84 × 10⁵ m/s. With one relaxation time, the current's spin polarisation is 15%, in favour of the minority spin."]}, "run_times": {"this_property": ["r²SCAN single point with band energies, 6 runs (12 atoms, 700 k-points, spin-polarised): from 24 s (bands at 72 k-points) to 1.9 min (bands at 320 k-points) on 16 vCPUs (Intel Xeon), summing to 5.6 min.", "BoltzTraP2, band interpolation and Boltzmann transport, 3 runs (12 atoms, 22 bands): from 7 s (72 irreducible k-points) to 9 s (512 irreducible k-points) on 4 vCPUs (AMD EPYC), summing to 24 s.", "Together these used 91 vCPU-minutes."]}}